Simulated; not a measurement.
{"formula": "Cs2Cu2HfTe4", "space_group": "C222", "property": "electric field gradients and quadrupole couplings", "method": {"name": "r²SCAN+rVV10", "program": "dft", "known_error": "In our tests on 74 crystals, 83 quadrupole couplings of various elements lay typically 10% from the measured ones, and within 25% four times in five, though small ones can be far off."}, "notes": ["The gradients are for atoms at rest. Vzz is the tensor's principal value of largest size. A coupling is the size of eQVzz/h, for the isotope's tabulated quadrupole moment Q (Stone, IAEA, INDC(NDS)-0833, 2021). A site's number counts its element's sites in the structure's order.", "Spin–orbit coupling is left out, which can move the gradients at and beside Hf and Te. In our tests it moved some heavy elements' by next to nothing, and Bi's in Bi₂Se₃ by over half.", "The remaining notes are on the crystal's structure and ground state.", "r²SCAN+rVV10 puts Cu's and Ag's filled d levels too high, so such a compound's gap is typically 0.6 to 1.1 eV too narrow, and can close."], "structure": {"cell": {"a": 6.213, "b": 15.337, "c": 6.21}, "sites": [["Cs", "4k", 0.25, 0.25, 0.2495], ["Cu", "2a", 0, 0, 0], ["Cu", "2c", 0.5, 0, 0.5], ["Hf", "2b", 0, 0.5, 0], ["Te", "8l", 0.2426, 0.0974, 0.7427]], "relaxed_in": "r²SCAN+rVV10", "starting_structure": "a calculated one, made by putting other elements into a structure from the Materials Project or the Crystallography Open Database and relaxing it with the learned potential PET-OMat"}, "values": {"sites": {"Cs": {"Vzz_1e21_V_per_m2": -4.66, "asymmetry": 0.03, "isotope": "133Cs", "quadrupole_coupling_size_MHz": 0.386, "highest_NQR_line_MHz": 0.083}, "Cu1": {"Vzz_1e21_V_per_m2": 1.17, "asymmetry": 0.32, "Vzz_axis": "along b", "isotope": "63Cu", "quadrupole_coupling_size_MHz": 6.23, "highest_NQR_line_MHz": 3.17}, "Cu2": {"Vzz_1e21_V_per_m2": 1.18, "asymmetry": 0.31, "Vzz_axis": "along b", "isotope": "63Cu", "quadrupole_coupling_size_MHz": 6.26, "highest_NQR_line_MHz": 3.18}, "Hf": {"Vzz_1e21_V_per_m2": 5.89, "asymmetry": 0.01, "isotope": "177Hf", "quadrupole_coupling_size_MHz": 480, "highest_NQR_line_MHz": 103}, "Te": {"Vzz_1e21_V_per_m2": 16.4, "asymmetry": 0.75}}}, "ground_state": {"method": "r²SCAN+rVV10", "program": "dft", "energy_above_hull_meV_per_atom": 0, "magnetic_order": "none"}, "notes_on_the_results": {"notes": ["By Löwdin's projections, Cu1's d orbitals hold 9.81 electrons, and dxy + dx²−y² − (dxz + dyz)/2 − dz² is −0.01, with z along the axis of Vzz; Cu2's d orbitals hold 9.81 electrons, and dxy + dx²−y² − (dxz + dyz)/2 − dz² is −0.01, with z along the axis of Vzz. These counts move charge from anions to cations, so they compare only between sites with like neighbours, and to about 0.03 electron. A positive imbalance makes Vzz more positive, but uneven p orbitals, which aren't counted, often outweigh it."]}, "run_times": {"this_property": ["r²SCAN+rVV10 single point with electric field gradients (9 atoms, 144 k-points): 28 s on 4 vCPUs (AMD EPYC).", "r²SCAN+rVV10 single point (9 atoms, 144 k-points): 36 s on 4 vCPUs (AMD EPYC).", "Together these used 4.3 vCPU-minutes."]}}